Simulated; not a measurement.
{"material": "amorphous SiO₂/largely crystalline HfO₂ with an oxide layer of 75% Zr and 25% Sc", "family": "dipole layers between amorphous silica and largely crystalline hafnia", "design": {"dopant": "Zr", "codopant": "Sc", "share": 25}, "added_cations_1e14_per_cm2": {"Sc": 1.81, "Zr": 5.44}, "method": "Learned potentials made this structure. NEP89 quenched the two films, and PET-MAD relaxed them, and then, with every mass set to 25 u, melted the middle of the stack at 5000 K, held it at 3200 K for 4.5 ps, cooled it to 1400 K in 9 ps and then to 100 K, and relaxed it. r²SCAN at 500 eV (PAW, Γ point, dipole correction) then relaxed it for up to 12 steps, towards 0.12 eV/Å. Atoms tagged 0 stayed where the potentials put them, and those tagged 2 moved as one body. The undoped stacks' and crystalline oxides' values were calculated beforehand in the DFT code, with the same PAW files. A threshold shift is the vacuum step of a blank, which is the same stack with a layer of HfO₂, less this stack's.", "check_against_measurements": "This method missed its check: for six elements, differences between mean shifts were 0.32 V off, where 0.25 was allowed and predicting no change gives 0.44. That supports a large change's direction, and not its size. The other quantities are unchecked. Measured with Sc alone, in other stacks: −0.05 V for a whole film of its oxide, with fixed charge taken out (Adachi et al., ECS Transactions 11(4), 157, 2007). No measured shift was compared for Zr.", "limits": "There is no silicon channel, gate metal or fixed charge, and the layer was put at the interface by hand. The potentials have no explicit long-range electrostatics. PET-MAD's energies favour large dipoles more than r²SCAN's do, so it probably exaggerates differences between layers. The slab's free faces can set its gap. The melt's height is fixed by an assumed volume for each oxide, which the added thickness mostly repeats.", "note": "This is one small glass. Its step scatters from glass to glass by 0.6 to 1.2 V, depending on the layer, so only the mean of many is a prediction. A state's shares are as the DFT code divides it among the atoms, and another division would give other shares.", "zero_of_the_shifts": "The blank only adds HfO₂ to HfO₂, which should shift nothing, yet its vacuum step lies 0.26 ± 0.05 V from that of the stack with no layer, for an unknown cause. So the zero of these shifts is unsure by about that much, and those from the blank were mostly more negative than the measured ones. This layer's mean shift is negative from the blank and positive from the stack with no layer, so the calculation doesn't show which way it moves a threshold.", "threshold_shift_of_all_cells_V": {"mean": -0.095, "standard_error": 0.066, "cells": 127, "mean_from_the_stack_with_no_layer": 0.167}, "r2SCAN": {"vacuum_step_hafnia_less_silica_eV": -1.596, "slab_gap_eV": 4.031, "highest_filled_state_shares": {"O": 0.94, "Si": 0.0, "Hf": 0.02, "Zr": 0.04, "Sc": 0.0}, "lowest_empty_state_shares": {"O": 0.33, "Si": 0.01, "Hf": 0.05, "Zr": 0.61, "Sc": 0.01}, "threshold_shift_V": 0.301, "largest_force_left_eV_per_angstrom": 0.063, "dopants": {"Sc": {"effective_coordination_number": 4.87, "oxygen_bond_angstrom": 2.086, "share_of_its_oxygens_on_Si": 0.22, "share_of_its_oxygens_on_Hf": 0.44}, "Zr": {"effective_coordination_number": 4.96, "oxygen_bond_angstrom": 2.057, "share_of_its_oxygens_on_Si": 0.33, "share_of_its_oxygens_on_Hf": 0.56}}, "Si_O_Si_bridges": 43, "oxygens_on_one_Si": 10, "O_O_bonds": 0}, "structure_from_the_learned_potentials": {"cell_angstrom": [10.5, 10.5, 29.0], "elements": "O O Si O O O O Si O O O Si O O O Si O Si Si O O O O O O O Si O Si Si O O O Si O O Si O Si O Si O O O O Si O O Si O Si O O O O Si O O Si O O Si Si O O Si Si O Si Si O O O O Hf O O O O O O O O O Hf Hf O Hf Hf O O Hf O Hf O O O Hf O Hf Hf O O O O O O Hf Hf O O O Hf Hf O O Hf O Hf O O Hf O O O Hf O O O O Hf Hf O Hf O O O Hf O O O O Hf Hf O Zr O O Zr O O O O Zr O Sc O O O O Zr Zr O Zr O Sc O", "tags": "10001001100001100100101100100110101011111001100111110011100001001111001122121112221222121112211211212121222122111212121122221221111222112111212111111111111111111111111", "positions_angstrom": [[6.515, 8.924, 9.904], [10.329, 9.98, 5.445], [3.38, 1.358, 6.148], [6.757, 5.049, 8.342], [0.84, 10.044, 9.936], [6.169, 8.656, 5.645], [4.841, 9.188, 7.827], [4.242, 7.194, 11.128], [6.14, 5.257, 13.437], [3.032, 5.545, 5.22], [8.821, 7.913, 5.521], [7.364, 7.682, 6.188], [7.902, 3.769, 6.373], [8.794, 7.201, 9.917], [2.728, 1.778, 10.099], [0.332, 0.782, 6.263], [10.494, 8.426, 7.553], [4.068, 1.992, 9.2], [10.331, 9.633, 8.642], [9.469, 2.91, 8.369], [9.328, 4.614, 10.566], [4.723, 3.605, 8.969], [4.82, 6.09, 10.047], [5.022, 0.674, 9.64], [10.488, 4.592, 6.665], [1.016, 7.548, 5.254], [10.212, 3.559, 9.676], [3.54, 8.05, 5.882], [9.413, 3.357, 6.808], [6.713, 6.699, 12.964], [7.353, 2.838, 12.961], [0.295, 0.471, 7.867], [0.223, 2.25, 10.466], [10.304, 8.426, 5.923], [5.466, 7.483, 12.217], [1.853, 0.997, 5.828], [1.446, 6.716, 12.794], [8.028, 6.35, 12.109], [1.335, 1.019, 10.573], [7.192, 7.699, 14.174], [7.834, 1.42, 13.552], [9.912, 2.078, 5.941], [6.963, 6.157, 5.885], [3.18, 1.867, 19.414], [0.914, 4.543, 9.138], [3.625, 4.202, 5.986], [1.872, 6.428, 7.385], [2.863, 6.673, 11.89], [7.874, 8.359, 9.239], [4.032, 8.622, 10.33], [5.672, 4.745, 9.618], [1.46, 0.766, 12.152], [3.558, 1.579, 7.755], [3.666, 2.724, 5.296], [6.186, 4.134, 11.046], [5.072, 9.53, 9.413], [8.934, 0.707, 12.642], [4.324, 0.111, 5.681], [2.386, 6.914, 5.902], [5.187, 4.408, 6.354], [7.48, 7.823, 7.788], [9.256, 6.163, 11.088], [4.714, 9.126, 6.226], [2.556, 3.998, 7.209], [1.558, 7.989, 13.774], [10.399, 4.541, 14.66], [6.061, 3.792, 12.667], [6.623, 0.518, 14.195], [6.7, 4.818, 6.731], [1.29, 4.928, 7.621], [0.19, 6.589, 11.749], [8.823, 9.661, 9.156], [6.445, 5.72, 23.716], [1.195, 8.474, 21.955], [2.77, 3.423, 18.155], [1.187, 5.747, 21.764], [8.264, 7.598, 18.121], [4.613, 4.518, 18.136], [8.21, 4.776, 17.965], [4.699, 8.476, 21.943], [4.698, 0.501, 21.758], [6.445, 0.47, 23.711], [6.529, 6.695, 16.771], [2.943, 5.722, 23.71], [9.948, 9.594, 22.253], [8.193, 1.757, 23.348], [1.103, 2.154, 18.003], [8.194, 7.006, 23.345], [1.162, 0.868, 19.639], [4.669, 9.798, 18.214], [6.058, 1.732, 16.783], [4.695, 1.759, 23.342], [4.694, 3.225, 21.953], [6.275, 8.363, 18.219], [6.656, 9.349, 16.334], [9.945, 8.159, 23.78], [4.594, 7.496, 14.969], [8.241, 0.862, 19.628], [6.443, 8.162, 23.767], [4.806, 0.64, 19.696], [4.695, 7.011, 23.337], [8.324, 2.228, 17.801], [6.443, 2.912, 23.777], [6.353, 1.92, 19.426], [1.191, 3.222, 21.952], [9.942, 5.717, 23.716], [8.201, 8.471, 21.955], [8.178, 6.006, 19.631], [9.94, 4.341, 22.245], [9.942, 2.91, 23.773], [6.479, 4.588, 19.989], [9.968, 9.917, 20.088], [6.545, 3.5, 17.921], [2.941, 4.342, 22.245], [1.236, 10.036, 18.145], [2.948, 8.161, 23.767], [4.747, 5.887, 16.212], [9.948, 0.469, 23.724], [10.001, 3.504, 18.136], [1.213, 4.703, 18.251], [2.942, 2.911, 23.772], [2.948, 9.594, 22.242], [8.2, 0.496, 21.767], [4.696, 5.746, 21.76], [9.871, 4.645, 20.022], [1.193, 1.758, 23.344], [2.949, 0.47, 23.709], [4.507, 7.219, 18.007], [9.943, 7.184, 19.885], [6.369, 7.097, 19.805], [10.016, 8.627, 18.406], [6.445, 4.343, 22.247], [8.191, 3.218, 21.953], [1.192, 7.008, 23.344], [9.907, 1.981, 19.814], [8.534, 10.192, 17.977], [8.192, 5.746, 21.764], [1.181, 6.036, 19.713], [1.102, 5.609, 14.057], [2.949, 7.121, 19.979], [1.19, 0.499, 21.764], [0.909, 0.584, 15.109], [6.451, 9.594, 22.242], [4.646, 5.868, 19.695], [3.266, 2.451, 16.45], [5.374, 9.268, 14.77], [9.081, 5.542, 14.769], [2.948, 4.568, 20.121], [2.915, 8.604, 18.526], [6.554, 9.854, 20.017], [2.652, 8.88, 16.431], [10.468, 3.971, 16.168], [2.915, 9.922, 20.15], [7.685, 0.73, 16.388], [10.475, 3.356, 13.577], [4.832, 2.284, 15.186], [10.033, 7.96, 16.232], [2.76, 5.859, 16.257], [4.812, 3.035, 13.32], [8.73, 1.639, 14.947], [1.573, 7.389, 15.725], [8.287, 6.982, 15.821], [5.749, 4.098, 16.018], [0.167, 1.376, 13.505], [4.094, 0.24, 15.091], [2.346, 0.491, 16.284], [1.214, 7.429, 18.112]]}, "structure_after_r2SCAN": {"cell_angstrom": [10.5, 10.5, 29.0], "elements": "O O Si O O O O Si O O O Si O O O Si O Si Si O O O O O O O Si O Si Si O O O Si O O Si O Si O Si O O O O Si O O Si O Si O O O O Si O O Si O O Si Si O O Si Si O Si Si O O O O Hf O O O O O O O O O Hf Hf O Hf Hf O O Hf O Hf O O O Hf O Hf Hf O O O O O O Hf Hf O O O Hf Hf O O Hf O Hf O O Hf O O O Hf O O O O Hf Hf O Hf O O O Hf O O O O Hf Hf O Zr O O Zr O O O O Zr O Sc O O O O Zr Zr O Zr O Sc O", "tags": "10001001100001100100101100100110101011111001100111110011100001001111001122121112221222121112211211212121222122111212121122221221111222112111212111111111111111111111111", "positions_angstrom": [[6.517, 8.964, 9.893], [10.329, 9.98, 5.445], [3.38, 1.358, 6.148], [6.757, 5.049, 8.342], [0.873, 10.006, 9.907], [6.169, 8.656, 5.645], [4.841, 9.188, 7.827], [4.208, 7.214, 10.914], [6.094, 5.365, 13.488], [3.032, 5.545, 5.22], [8.821, 7.913, 5.521], [7.364, 7.682, 6.188], [7.902, 3.769, 6.373], [8.763, 7.204, 9.893], [2.761, 1.777, 10.079], [0.332, 0.782, 6.263], [10.494, 8.426, 7.553], [4.09, 2.013, 9.182], [10.331, 9.633, 8.642], [9.469, 2.91, 8.369], [9.327, 4.572, 10.5], [4.723, 3.605, 8.969], [4.734, 6.181, 9.755], [5.075, 0.72, 9.608], [10.488, 4.592, 6.665], [1.016, 7.548, 5.254], [10.243, 3.525, 9.66], [3.54, 8.05, 5.882], [9.413, 3.357, 6.808], [6.706, 6.729, 12.782], [7.371, 2.995, 12.774], [0.295, 0.471, 7.867], [0.268, 2.213, 10.44], [10.304, 8.426, 5.923], [5.466, 7.399, 11.969], [1.853, 0.997, 5.828], [1.492, 6.723, 12.573], [7.975, 6.16, 11.992], [1.387, 0.982, 10.526], [7.319, 7.851, 13.79], [7.905, 1.57, 13.302], [9.912, 2.078, 5.941], [6.963, 6.157, 5.885], [3.521, 1.834, 18.996], [0.938, 4.521, 9.135], [3.625, 4.202, 5.986], [1.872, 6.428, 7.385], [2.852, 6.63, 11.625], [7.866, 8.377, 9.228], [4.005, 8.711, 10.275], [5.617, 4.82, 9.537], [1.55, 0.713, 12.094], [3.558, 1.579, 7.755], [3.666, 2.724, 5.296], [6.089, 4.384, 11.028], [5.088, 9.582, 9.384], [8.979, 0.842, 12.376], [4.324, 0.111, 5.681], [2.386, 6.914, 5.902], [5.187, 4.408, 6.354], [7.48, 7.823, 7.788], [9.237, 6.114, 11.004], [4.714, 9.126, 6.226], [2.556, 3.998, 7.209], [1.681, 7.998, 13.527], [10.513, 4.597, 14.372], [6.046, 3.919, 12.598], [6.721, 0.664, 13.992], [6.7, 4.818, 6.731], [1.29, 4.928, 7.621], [0.157, 6.597, 11.639], [8.826, 9.672, 9.156], [6.768, 5.68, 23.315], [1.518, 8.434, 21.554], [3.066, 3.409, 17.751], [1.509, 5.707, 21.363], [8.55, 7.575, 17.733], [4.915, 4.493, 17.726], [8.506, 4.704, 17.668], [5.022, 8.436, 21.542], [5.02, 0.461, 21.358], [6.768, 0.43, 23.31], [6.834, 6.601, 16.371], [3.265, 5.682, 23.309], [10.27, 9.554, 21.852], [8.516, 1.717, 22.947], [1.405, 2.12, 17.639], [8.516, 6.966, 22.944], [1.495, 0.832, 19.258], [4.977, 9.746, 17.812], [6.247, 1.552, 16.663], [5.018, 1.719, 22.941], [5.016, 3.185, 21.552], [6.553, 8.32, 17.876], [7.01, 9.267, 15.974], [10.267, 8.119, 23.379], [4.832, 7.502, 14.688], [8.58, 0.82, 19.264], [6.765, 8.121, 23.366], [5.14, 0.618, 19.278], [5.017, 6.971, 22.936], [8.602, 2.177, 17.473], [6.765, 2.871, 23.376], [6.711, 1.885, 19.196], [1.513, 3.182, 21.551], [10.265, 5.677, 23.315], [8.524, 8.431, 21.554], [8.492, 5.985, 19.246], [10.263, 4.301, 21.844], [10.264, 2.869, 23.372], [6.754, 4.545, 19.608], [10.291, 9.878, 19.707], [6.848, 3.439, 17.647], [3.264, 4.302, 21.844], [1.54, 10.0, 17.773], [3.271, 8.121, 23.366], [5.115, 5.733, 15.741], [10.271, 0.429, 23.324], [10.287, 3.465, 17.799], [1.5, 4.669, 17.844], [3.265, 2.87, 23.372], [3.27, 9.554, 21.841], [8.523, 0.455, 21.366], [5.019, 5.706, 21.359], [10.207, 4.611, 19.655], [1.516, 1.718, 22.944], [3.272, 0.43, 23.308], [4.819, 7.179, 17.629], [10.255, 7.145, 19.477], [6.681, 7.041, 19.431], [10.325, 8.598, 18.01], [6.768, 4.302, 21.846], [8.514, 3.178, 21.552], [1.514, 6.968, 22.943], [10.232, 1.941, 19.453], [8.886, 10.168, 17.591], [8.515, 5.705, 21.363], [1.492, 5.993, 19.315], [1.272, 5.604, 13.826], [3.253, 7.091, 19.6], [1.513, 0.459, 21.363], [0.929, 0.683, 14.931], [6.774, 9.554, 21.841], [4.942, 5.837, 19.289], [3.494, 2.392, 16.087], [5.554, 9.255, 14.5], [9.258, 5.664, 14.51], [3.251, 4.533, 19.712], [3.24, 8.562, 18.136], [6.868, 9.788, 19.597], [2.914, 8.847, 16.068], [10.638, 3.944, 15.83], [3.24, 9.893, 19.75], [7.919, 0.714, 16.09], [10.512, 3.471, 13.226], [5.087, 2.141, 14.931], [10.335, 8.01, 15.903], [3.133, 5.755, 15.865], [4.808, 3.121, 13.183], [8.832, 1.794, 14.665], [1.881, 7.3, 15.44], [8.508, 7.198, 15.459], [6.13, 3.889, 15.722], [0.212, 1.483, 13.315], [4.249, 0.2, 14.775], [2.493, 0.481, 15.95], [1.536, 7.366, 17.715]]}, "run_times": ["melt and quench of 2 cells with the learned potential PET-MAD, 64 runs (167 atoms): 2,352 to 5,204 s each on 4 vCPUs (AMD EPYC, Intel Xeon).", "r²SCAN relaxation, 128 runs (167 atoms): 99 to 1,208 s each on 16 vCPUs (AMD EPYC, Intel Xeon).", "HSE06 single point, 4 runs (167 atoms): 460 to 646 s each on 16 vCPUs (AMD EPYC)."]}